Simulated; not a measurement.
{"formula": "V3Fe2Ga2", "space_group": "R-3m", "property": "magnetocrystalline anisotropy and orbital moments", "method": {"name": "r²SCAN with spin–orbit coupling, in the projected form, by second variation, summed by tetrahedra", "program": "dft", "known_error": "On 20 ferromagnetic metals in our tests, given their measured structures and orders, it had the measured easy direction for 16 and the anisotropy constant within a factor of two for 10, but another order can reverse its sign. r²SCAN has no unique form for spins that can tilt. On 60 random magnets with small cells, in the DFT code but with smearing, older PAW data and coarser k-meshes, the spin–orbit part in its multicollinear form, which we trust less, differed from the projected form's by a median of 21%, and had the other sign for 6. In the projected form, second variation came within 10% of self-consistent runs for 56 of the 58 of those that had both."}, "notes": ["The anisotropy is for 0 K, and includes the dipolar energy. We haven't tested the orbital moments against measurements.", "The remaining notes are on the crystal's structure and ground state.", "r²SCAN puts the magnetic metals Cr, Fe and Co too low in energy beside many of their compounds, so one that has been made can seem unstable, most of all where that element is among its competing phases.", "r²SCAN can give a metal moments that are too large, or that the real one lacks, and can choose the wrong order."], "values": {"anisotropy_constant_MJ_per_m3": -0.2, "anisotropy_energy_meV_per_magnetic_atom": -0.023, "easy_plane_at_right_angles_to": "c", "direction_is_clear_of_the_k_point_error": true, "orbital_moments_μB": {"spins along c": {"V1": -0.025, "V2": -0.006, "Fe": 0.037}, "spins along a": {"V1": -0.016, "V2": -0.013, "Fe": 0.045}}}, "structure": {"cell": {"a": 4.186, "c": 17.832}, "sites": [["V", "3a", 0, 0, 0], ["V", "6c", 0, 0, 0.1485], ["Fe", "6c", 0, 0, 0.2825], ["Ga", "6c", 0, 0, 0.4235]], "relaxed_in": "r²SCAN", "starting_structure": "a calculated one from the Alexandria database"}, "ground_state": {"method": "r²SCAN", "program": "dft", "energy_above_hull_meV_per_atom": 66, "magnetic_order": "antiferromagnetic"}, "notes_on_the_results": {"notes": ["In the calculated order, spins are opposed in all of the Fe–V2 pairs at 2.39 Å and in all of the V2–V2 pairs at 2.50 Å. An element's sites are numbered as they come in the structure. The real crystal's pattern can be another.", "Spin–orbit coupling is added to the collinear state by second variation. In r²SCAN the spin moments within atomic spheres are V1 ±1.29, V2 ±1.12, Fe ±2.00 μB. The magnetic atoms are taken to be those of V1, V2 and Fe.", "The spins lie in the plane at right angles to c. Along c they cost 0.0229 meV per magnetic atom more, so K = −0.203 MJ/m³, to within about 0.032 from the k-points and how they are summed.", "In meV per magnetic atom, the energy along a less that along c is made of −0.0066 from spin–orbit coupling in second variation with smearing, −0.0072 from removing the smearing and −0.0090 from the dipolar fields between the atoms (without a sample's shape). Half the change in each element's spin–orbit energy is V +0.0017, Fe −0.0055, Ga −0.0028. That splits what two elements cause together equally between them, and would add up to the first part if second order were exact. The shares leave out what removing the smearing adds, so they are at best a rough guide to which element causes the anisotropy.", "Orbital moments are means over a site's atoms, projected on orthogonalised (Löwdin) atomic orbitals, in second variation, and positive where parallel to the atom's spin.", "The dipolar part is summed over the spin density of the run without spin–orbit coupling. It leaves out each atom's field on itself, taking an atom to be all the points that lie nearest to it. With touching spheres as the atoms, it would be −0.0093 meV per magnetic atom, in place of −0.0090.", "In its projected form, r²SCAN sees the spin density only along the direction that is being tested, so a tilt of the spins away from that direction has no exchange field.", "The finest k-mesh has 3,136 points. The directions' energies are summed on it by tetrahedra, which have no smearing but converge more slowly with the k-mesh. The density, the spin and orbital moments and the elements' shares have a Gaussian smearing of 0.1 eV. The PAW data and the cutoff, of 561 eV, are the defaults of the DFT code."]}, "run_times": {"this_property": ["r²SCAN single point (14 atoms, 392 k-points, spin-polarised): 18 s on 8 vCPUs (Intel Xeon).", "NumPy and SciPy, dipolar sum over the spin density: 4 s on 8 vCPUs (Intel Xeon).", "r²SCAN single point with force-theorem magnetic anisotropy, continued from the converged state, 2 runs (14 atoms, 392 k-points, spin-polarised): 59 s and 4.0 min (3,136-point k-mesh for the non-self-consistent bands) on 8 vCPUs (Intel Xeon).", "Together these used 43 vCPU-minutes."]}}